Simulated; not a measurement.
{"formula": "Pd3Pt4Sb", "space_group": "I4/mmm", "property": "electric field gradients and quadrupole couplings", "method": {"name": "r²SCAN", "program": "our DFT code", "known_error": "These runs use's own PAW data, which differ from the ground state's."}, "notes": ["The gradients are for atoms at rest. Vzz is the tensor's principal value of largest size. A coupling is the size of eQVzz/h, for the isotope's tabulated quadrupole moment Q (Stone, IAEA, INDC(NDS)-0833, 2021). A site's number counts its element's sites in the structure's order.", "Spin–orbit coupling is left out, which can move the gradients at and beside Pt and Sb. In our tests it moved some heavy elements' by next to nothing, and Bi's in Bi₂Se₃ by over half.", "We haven't compared a gradient at Pt with measurement, so the known error doesn't cover it."], "caution": "Some of these results are doubtful; see the notes after them.", "structure": {"cell": {"a": 4.015, "c": 15.587}, "sites": [["Pd", "2a", 0, 0, 0], ["Pd", "4e", 0, 0, 0.2486], ["Pt", "8g", 0, 0.5, 0.1256], ["Sb", "2b", 0, 0, 0.5]], "relaxed_in": "r²SCAN", "starting_structure": "a calculated one from the Alexandria database"}, "values": {"sites": {"Pd1": {"Vzz_1e21_V_per_m2": -7.5, "asymmetry": 0.0, "isotope": "105Pd", "quadrupole_coupling_size_MHz": 120, "highest_NQR_line_MHz": 35.9}, "Pd2": {"Vzz_1e21_V_per_m2": 0.85, "asymmetry": 0.0, "isotope": "105Pd", "quadrupole_coupling_size_MHz": 13.5, "highest_NQR_line_MHz": 4.06}, "Pt": {"Vzz_1e21_V_per_m2": -8.57, "asymmetry": 0.18, "Vzz_axis": "at right angles to c"}, "Sb": {"Vzz_1e21_V_per_m2": -2.32, "asymmetry": 0.0, "isotope": "121Sb", "quadrupole_coupling_size_MHz": 30.5, "highest_NQR_line_MHz": 9.15}}}, "ground_state": {"method": "r²SCAN", "program": "our DFT code", "energy_above_hull_meV_per_atom": 54, "magnetic_order": "none"}, "notes_on_the_results": {"notes": ["By Löwdin's projections in our DFT code, Pt's d orbitals hold 9.06 electrons, and dxy + dx²−y² − (dxz + dyz)/2 − dz² is +0.01, with z along the axis of Vzz. These counts move charge from anions to cations, so they compare only between sites with like neighbours, and to about 0.03 electron. A positive imbalance makes Vzz more positive, but uneven p orbitals, which aren't counted, often outweigh it.", "The gradient at Pd1, Pd2 and Pt is what is left of large parts that cancel. In our repeats of gradients over 0.3 × 10²¹ V/m² that passed our other checks, our DFT code's and VASP's sizes differed by over a quarter at 3 of 36 sites of Pd.", "At Pd1, Pd2 and Sb, a coarser mesh of k-points may change the gradient by up to a quarter, or by 0.04 × 10²¹ V/m² where it is small."]}, "run_times": {"this_property": ["Our DFT code, r²SCAN single point with electric field gradients (8 atoms, 3,087 k-points): 46 s on 4 vCPUs (Intel Xeon).", "Our DFT code, r²SCAN single point with electric field gradients on a coarser k-mesh as a check (8 atoms, 1,600 k-points): 94 s on 4 vCPUs (Intel Xeon).", "Our DFT code, r²SCAN single point (8 atoms, 800 k-points): 23 s on 4 vCPUs (AMD EPYC).", "Together these used 11 vCPU-minutes."]}}